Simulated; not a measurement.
{"formula": "Sc5Te3", "space_group": "P6_3/mcm", "property": "Raman spectrum", "method": {"name": "harmonic modes at Γ, from force constants by displacements in r²SCAN", "program": "The DFT code, with our own scripts for the modes and their symmetries", "known_error": "In our tests on 8 metals, half of 23 measured Raman lines were met within 2.1%, but three were 13 to 15% off."}, "notes": ["Only a few kinds of bond are examined in naming a mode's motion, so it may also stretch others.", "The lines' areas aren't calculated.", "The magnetic order has less symmetry than the atoms, and the modes are averaged over its domains, so any splitting that it causes is left out.", "Scattering by magnons is left out.", "The k-points can move a metal's low modes far: in our tests a denser mesh raised one by half in one metal, and made a large imaginary one real in another.", "The values leave out spin–orbit coupling."], "caution": "Some of these results are doubtful; see the notes after them.", "values": {"lines_allowed_by_symmetry": 10, "strongest_line_cm-1": null, "strongest_line_percent_of_area": null, "strongest_line_efficiency_1e-9_per_cm_per_sr": null, "total_efficiency_1e-9_per_cm_per_sr": null, "lines": [{"frequency_cm-1": 100, "symmetry": "E1g", "kinetic_energy_and_motion": "Te 61%, Sc 39%"}, {"frequency_cm-1": 104, "symmetry": "E2g", "kinetic_energy_and_motion": "Te 81%, Sc 19%"}, {"frequency_cm-1": 113, "symmetry": "A1g", "kinetic_energy_and_motion": "Te 59%, Sc 41%"}, {"frequency_cm-1": 119, "symmetry": "E2g", "kinetic_energy_and_motion": "Te 58%, Sc 42%"}, {"frequency_cm-1": 141, "symmetry": "E2g", "kinetic_energy_and_motion": "Sc 69%, Te 31%"}, {"frequency_cm-1": 163, "symmetry": "E1g", "kinetic_energy_and_motion": "Sc 69%, Te 31%; stretches Sc–Te"}, {"frequency_cm-1": 175, "symmetry": "A1g", "kinetic_energy_and_motion": "Sc 59%, Te 41%"}, {"frequency_cm-1": 196, "symmetry": "E2g", "kinetic_energy_and_motion": "Sc 86%; stretches Sc–Te"}, {"frequency_cm-1": 206, "symmetry": "E1g", "kinetic_energy_and_motion": "Sc 92%; stretches Sc–Te"}, {"frequency_cm-1": 249, "symmetry": "E2g", "kinetic_energy_and_motion": "Sc 83%, Te 17%; stretches Sc–Te"}], "optical_modes_by_where_symmetry_allows_them": {"Raman": "2A1g + 3E1g + 5E2g", "infrared": "2A2u + 4E1u", "neither Raman nor infrared": "3A2g + B1g + 3B1u + 2B2g + 2B2u + 3E2u"}}, "structure": {"cell": {"a": 8.519, "c": 5.79}, "sites": [["Sc", "4d", "1/3", "2/3", 0], ["Sc", "6g", 0.2578, 0, 0.25], ["Te", "6g", 0.6191, 0, 0.25]], "relaxed_in": "r²SCAN", "starting_structure": "a calculated one from the Alexandria database"}, "ground_state": {"method": "r²SCAN", "program": "dft", "energy_above_hull_meV_per_atom": 110, "magnetic_order": "antiferromagnetic"}, "notes_on_the_results": {"notes": ["In r²SCAN the crystal has no gap, so any laser would be in resonance.", "A separate calculation of its harmonic spectrum, by frozen waves, found no imaginary mode at its own wavevectors.", "The remaining notes are on the crystal's structure and ground state.", "Only some starts reach its moments, and DFT often gives such a metal moments that the real one lacks, so this one's may not be real."]}, "run_times": {"this_property": ["r²SCAN finite-difference Γ-point phonons with their ground state (32 atoms, 180 k-points, spin-polarised): 4.2 h on 16 vCPUs (Intel Xeon)."]}}